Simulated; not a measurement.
{"material": "amorphous SiO₂/largely crystalline HfO₂ with an oxide layer of Ga, at 3.6×10¹⁴ cations/cm²", "family": "thinner and thicker dipole layers between amorphous silica and largely crystalline hafnia", "design": {"dopant": "Ga", "codopant": null, "share": 50, "cations": 4}, "added_cations_1e14_per_cm2": {"Ga": 3.63}, "method": "Learned potentials made this structure. NEP89 quenched the two films, and PET-MAD relaxed them, and then, with every mass set to 25 u, melted the middle of the stack at 5000 K, held it at 3200 K for 4.5 ps, cooled it to 1400 K in 9 ps and then to 100 K, and relaxed it. r²SCAN at 500 eV (PAW, Γ point, dipole correction) then relaxed it for up to 12 steps, towards 0.12 eV/Å. Atoms tagged 0 stayed where the potentials put them, and those tagged 2 moved as one body. The undoped stacks' and crystalline oxides' values were calculated beforehand in the DFT code, with the same PAW files. A threshold shift is the vacuum step of a blank, which is the same stack with a layer of HfO₂, less this stack's. The blank's layer has as many cations as this one. What HSE06 adds to the blank is taken from a blank with eight. No cell was tested for whether bonds still join the silica to the hafnia.", "check_against_measurements": "At this dose the method failed its check. With La, Al and Y, mean shifts from the blank were 0.165 V off, where predicting no shift gives 0.166, though the three came out in the measured order. From the stack with no layer, which wasn't the check's zero, they were 0.05 V off. The measured values were interpolated or scaled from other doses, and the other elements and quantities are unchecked at this one. No measured shift was compared for Ga.", "limits": "There is no silicon channel, gate metal or fixed charge, and the layer was put at the interface by hand. The potentials have no explicit long-range electrostatics. PET-MAD's energies favour large dipoles more than r²SCAN's do, so it probably exaggerates differences between layers. The slab's free faces can set its gap. The melt's height is fixed by an assumed volume for each oxide, which the added thickness mostly repeats.", "note": "This is one small glass. Its step scatters from glass to glass by 0.6 to 1.2 V, depending on the layer, so only the mean of many is a prediction. A state's shares are as the DFT code divides it among the atoms, and another division would give other shares.", "zero_of_the_shifts": "The blank only adds HfO₂ to HfO₂, which should shift nothing, yet its vacuum step lies 0.21 ± 0.05 V from that of the stack with no layer, for an unknown cause. So the zero of these shifts is unsure by about that much, and those from the blank were mostly more negative than the measured ones.", "threshold_shift_of_all_cells_V": {"mean": 0.1, "standard_error": 0.074, "cells": 126, "mean_from_the_stack_with_no_layer": 0.311}, "r2SCAN": {"vacuum_step_hafnia_less_silica_eV": -1.262, "slab_gap_eV": 4.21, "highest_filled_state_shares": {"O": 0.95, "Si": 0.01, "Hf": 0.04, "Ga": 0.01}, "lowest_empty_state_shares": {"O": 0.51, "Si": 0.01, "Hf": 0.21, "Ga": 0.27}, "threshold_shift_V": 0.343, "largest_force_left_eV_per_angstrom": 0.075, "dopants": {"Ga": {"effective_coordination_number": 4.37, "oxygen_bond_angstrom": 1.921, "share_of_its_oxygens_on_Si": 0.24, "share_of_its_oxygens_on_Hf": 0.82}}, "Si_O_Si_bridges": 42, "oxygens_on_one_Si": 12, "O_O_bonds": 0}, "structure_from_the_learned_potentials": {"cell_angstrom": [10.5, 10.5, 28.0], "elements": "O Si O Si O O O O O O Si O Si O O O O Si O Si O O O Si O O Si O O O O Si Si Si O O Si O Si O O O O O O O Si Si Si O Si O Si Si O Si O O O O Si O Si Si O O O O O O Si O O Hf O O Hf Hf Hf Hf O Hf O O Hf O Hf Hf Hf Hf O Hf O O O Hf O O Hf Hf O O O O O O O O O O O Hf Hf O O O O O Hf O Hf Hf O Hf Hf O O O Hf O O O O O O O Hf O O O O O O O Ga O O Ga O Ga O O Ga O", "tags": "0111001110100100101001000110011000001110001100011101000001111011111110112112122221121222211112211221122221221212112122212112111222211211111212111111111111", "positions_angstrom": [[3.092, 1.121, 7.848], [0.704, 9.329, 10.683], [5.424, 6.138, 9.853], [6.922, 8.052, 17.589], [2.183, 6.984, 6.056], [3.866, 6.94, 8.097], [1.865, 2.092, 10.015], [1.654, 8.217, 11.419], [3.13, 1.254, 12.377], [9.058, 6.115, 8.766], [4.508, 1.109, 13.271], [5.565, 9.463, 7.689], [1.804, 0.98, 8.813], [0.307, 6.075, 10.752], [3.583, 2.873, 6.034], [0.832, 9.074, 6.695], [8.588, 1.391, 10.665], [8.568, 6.41, 7.255], [1.711, 10.09, 9.667], [7.041, 9.083, 8.251], [3.903, 4.361, 8.331], [5.201, 4.87, 18.603], [1.005, 6.893, 8.368], [4.42, 4.039, 6.816], [9.868, 6.897, 6.366], [3.628, 4.439, 13.706], [5.538, 3.061, 11.33], [9.535, 0.22, 5.687], [8.294, 2.97, 8.316], [10.446, 10.369, 11.7], [5.072, 10.151, 13.662], [8.001, 0.454, 6.22], [0.483, 0.132, 6.422], [3.167, 1.306, 6.242], [6.786, 10.088, 5.482], [8.024, 4.979, 6.633], [2.026, 4.558, 13.457], [5.568, 7.961, 11.844], [7.712, 4.992, 11.841], [7.524, 7.674, 7.497], [7.779, 2.079, 6.041], [0.487, 0.898, 7.868], [6.895, 8.592, 9.777], [8.316, 5.122, 13.347], [7.997, 10.326, 7.749], [5.934, 3.531, 7.023], [3.774, 6.914, 6.453], [8.011, 2.74, 9.92], [2.625, 2.494, 11.403], [7.768, 0.945, 15.303], [7.532, 3.424, 6.965], [3.986, 3.283, 10.959], [3.947, 5.738, 9.204], [5.308, 9.598, 6.092], [4.627, 8.132, 5.741], [0.841, 7.464, 6.844], [4.285, 0.281, 5.675], [6.385, 2.687, 10.006], [8.107, 10.079, 12.844], [10.054, 8.453, 9.881], [9.095, 0.746, 12.095], [4.343, 5.45, 5.988], [10.289, 6.881, 9.466], [6.326, 7.274, 10.607], [8.517, 3.99, 10.842], [1.831, 6.056, 12.859], [1.67, 3.461, 12.283], [2.877, 5.949, 10.39], [7.205, 8.149, 14.374], [1.712, 0.873, 5.61], [1.734, 6.589, 11.358], [6.202, 4.377, 12.007], [3.788, 2.998, 20.512], [8.978, 10.041, 18.38], [5.045, 0.192, 17.278], [8.988, 8.244, 22.466], [3.87, 6.371, 18.288], [10.285, 2.993, 22.094], [2.374, 8.246, 20.994], [5.037, 2.994, 22.096], [6.508, 9.994, 20.704], [1.012, 1.197, 17.07], [5.345, 7.762, 17.689], [9.037, 6.492, 20.508], [4.84, 4.166, 15.171], [8.988, 1.246, 22.466], [10.285, 6.493, 22.094], [10.286, 9.992, 22.095], [7.622, 1.243, 20.991], [8.586, 2.927, 14.898], [8.981, 4.74, 15.825], [5.994, 1.479, 16.088], [7.423, 2.946, 17.047], [9.037, 9.992, 20.509], [3.739, 8.246, 22.47], [8.165, 6.299, 15.025], [9.3, 1.879, 13.25], [3.738, 4.75, 22.47], [2.372, 4.746, 20.995], [8.55, 9.588, 14.962], [6.573, 3.157, 14.694], [0.929, 4.744, 22.516], [3.738, 1.247, 22.469], [8.988, 4.745, 22.467], [1.26, 6.495, 20.705], [9.657, 7.849, 15.25], [9.039, 2.994, 20.508], [6.182, 8.243, 22.514], [10.484, 4.427, 18.166], [6.51, 2.993, 20.706], [2.569, 4.849, 18.936], [5.036, 9.993, 22.095], [3.568, 3.228, 18.361], [7.586, 8.491, 18.988], [6.181, 1.243, 22.517], [2.848, 8.107, 18.836], [1.259, 2.994, 20.707], [1.26, 9.996, 20.706], [7.623, 4.743, 20.991], [9.93, 2.3, 16.391], [2.372, 1.245, 20.995], [9.612, 6.214, 18.392], [3.41, 5.31, 16.551], [7.622, 8.244, 20.991], [3.56, 9.92, 18.283], [7.535, 9.347, 16.782], [4.401, 1.848, 14.734], [3.788, 9.995, 20.511], [5.036, 6.493, 22.094], [6.509, 6.493, 20.704], [3.788, 6.496, 20.51], [8.022, 4.745, 18.827], [4.906, 3.029, 16.894], [0.93, 8.244, 22.518], [7.868, 1.17, 18.869], [2.732, 1.241, 18.75], [9.082, 2.88, 18.286], [0.802, 6.521, 17.048], [10.043, 10.13, 16.434], [0.93, 1.243, 22.518], [10.127, 8.28, 18.379], [6.181, 4.742, 22.516], [6.251, 5.514, 15.798], [7.904, 6.779, 17.189], [0.517, 8.376, 16.696], [5.657, 1.809, 12.348], [10.413, 1.148, 18.66], [1.441, 4.787, 16.555], [1.137, 4.38, 14.777], [6.675, 4.647, 17.488], [7.628, 6.477, 11.194], [1.997, 9.808, 16.93], [6.36, 9.081, 12.978], [2.042, 2.975, 17.015]]}, "structure_after_r2SCAN": {"cell_angstrom": [10.5, 10.5, 28.0], "elements": "O Si O Si O O O O O O Si O Si O O O O Si O Si O O O Si O O Si O O O O Si Si Si O O Si O Si O O O O O O O Si Si Si O Si O Si Si O Si O O O O Si O Si Si O O O O O O Si O O Hf O O Hf Hf Hf Hf O Hf O O Hf O Hf Hf Hf Hf O Hf O O O Hf O O Hf Hf O O O O O O O O O O O Hf Hf O O O O O Hf O Hf Hf O Hf Hf O O O Hf O O O O O O O Hf O O O O O O O Ga O O Ga O Ga O O Ga O", "tags": "0111001110100100101001000110011000001110001100011101000001111011111110112112122221121222211112211221122221221212112122212112111222211211111212111111111111", "positions_angstrom": [[3.092, 1.121, 7.848], [0.771, 9.284, 10.631], [5.423, 6.124, 9.84], [7.078, 7.794, 17.41], [2.183, 6.984, 6.056], [3.866, 6.94, 8.097], [1.813, 2.072, 10.0], [1.687, 8.167, 11.4], [3.159, 1.091, 12.244], [9.058, 6.115, 8.766], [4.542, 1.026, 13.133], [5.565, 9.463, 7.689], [1.804, 0.98, 8.813], [0.303, 6.048, 10.745], [3.583, 2.873, 6.034], [0.832, 9.074, 6.695], [8.586, 1.292, 10.572], [8.568, 6.41, 7.255], [1.771, 10.052, 9.618], [7.041, 9.083, 8.251], [3.903, 4.361, 8.331], [5.443, 4.564, 18.403], [1.005, 6.893, 8.368], [4.42, 4.039, 6.816], [9.868, 6.897, 6.366], [3.73, 4.401, 13.563], [5.538, 2.981, 11.225], [9.535, 0.22, 5.687], [8.294, 2.97, 8.316], [10.538, 10.341, 11.632], [5.329, 10.213, 13.748], [8.001, 0.454, 6.22], [0.483, 0.132, 6.422], [3.167, 1.306, 6.242], [6.786, 10.088, 5.482], [8.024, 4.979, 6.633], [2.119, 4.462, 13.402], [5.55, 7.964, 11.823], [7.706, 4.904, 11.765], [7.524, 7.674, 7.497], [7.779, 2.079, 6.041], [0.487, 0.898, 7.868], [6.907, 8.57, 9.773], [8.386, 4.963, 13.225], [7.997, 10.326, 7.749], [5.934, 3.531, 7.023], [3.774, 6.914, 6.453], [8.01, 2.661, 9.878], [2.64, 2.405, 11.356], [7.952, 0.667, 15.16], [7.532, 3.424, 6.965], [3.984, 3.2, 10.89], [3.947, 5.738, 9.204], [5.308, 9.598, 6.092], [4.627, 8.132, 5.741], [0.841, 7.464, 6.844], [4.285, 0.281, 5.675], [6.385, 2.623, 9.907], [8.201, 9.93, 12.692], [10.08, 8.436, 9.868], [9.14, 0.642, 11.978], [4.343, 5.45, 5.988], [10.295, 6.863, 9.462], [6.321, 7.254, 10.598], [8.52, 3.913, 10.778], [1.827, 5.969, 12.849], [1.717, 3.364, 12.252], [2.88, 5.906, 10.392], [7.354, 7.956, 14.221], [1.712, 0.873, 5.61], [1.734, 6.534, 11.36], [6.2, 4.278, 11.939], [4.034, 2.634, 20.294], [9.188, 9.723, 18.172], [5.183, -0.114, 16.968], [9.234, 7.881, 22.249], [4.09, 6.025, 18.104], [10.531, 2.63, 21.877], [2.62, 7.882, 20.776], [5.283, 2.63, 21.878], [6.755, 9.63, 20.487], [1.229, 0.857, 16.862], [5.486, 7.567, 17.52], [9.283, 6.129, 20.291], [4.938, 3.946, 15.001], [9.234, 0.883, 22.249], [10.531, 6.129, 21.877], [10.532, 9.629, 21.878], [7.868, 0.88, 20.773], [8.708, 2.694, 14.816], [9.122, 4.532, 15.726], [6.075, 1.157, 15.718], [7.657, 2.628, 16.818], [9.283, 9.629, 20.292], [3.985, 7.883, 22.252], [8.302, 6.081, 14.885], [9.368, 1.766, 13.111], [3.985, 4.387, 22.253], [2.619, 4.383, 20.777], [8.746, 9.35, 14.802], [6.691, 2.846, 14.503], [1.175, 4.38, 22.299], [3.985, 0.883, 22.251], [9.235, 4.382, 22.25], [1.506, 6.132, 20.488], [9.824, 7.57, 15.093], [9.285, 2.63, 20.29], [6.428, 7.879, 22.297], [10.715, 4.11, 17.965], [6.756, 2.63, 20.488], [2.808, 4.476, 18.72], [5.282, 9.629, 21.878], [3.807, 2.839, 18.152], [7.779, 8.197, 18.792], [6.427, 0.88, 22.3], [3.036, 7.742, 18.635], [1.506, 2.63, 20.49], [1.506, 9.632, 20.489], [7.869, 4.38, 20.773], [10.155, 2.011, 16.212], [2.618, 0.881, 20.777], [9.788, 5.891, 18.136], [3.604, 4.987, 16.377], [7.868, 7.881, 20.774], [3.795, 9.532, 18.045], [7.736, 9.061, 16.596], [4.352, 1.816, 14.538], [4.034, 9.631, 20.293], [5.282, 6.129, 21.877], [6.755, 6.13, 20.486], [4.034, 6.133, 20.293], [8.247, 4.396, 18.61], [5.153, 2.714, 16.707], [1.177, 7.88, 22.301], [8.089, 0.844, 18.658], [2.976, 0.86, 18.539], [9.298, 2.54, 18.078], [1.008, 6.218, 16.886], [10.259, 9.842, 16.216], [1.177, 0.879, 22.301], [10.289, 7.952, 18.147], [6.427, 4.379, 22.299], [6.406, 5.218, 15.601], [8.005, 6.491, 17.024], [0.72, 8.05, 16.488], [5.668, 1.678, 12.172], [10.644, 0.81, 18.455], [1.602, 4.44, 16.499], [1.276, 4.164, 14.717], [6.882, 4.304, 17.263], [7.599, 6.418, 11.184], [2.2, 9.447, 16.717], [6.476, 9.004, 12.937], [2.275, 2.619, 16.834]]}, "run_times": ["melt and quench of 2 cells with the learned potential PET-MAD, 64 runs (154 atoms): 1,950 to 4,652 s each on 4 vCPUs (AMD EPYC, Intel Xeon).", "r²SCAN relaxation, 128 runs (154 atoms): 86 to 663 s each on 16 vCPUs (AMD EPYC, Intel Xeon).", "HSE06 single point, 4 runs (154 atoms): 330 to 685 s each on 16 vCPUs (AMD EPYC, Intel Xeon)."]}